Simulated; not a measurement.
{"material": "amorphous Si₈₈H₁₂ at 2.258 g/cm³", "nominal_atomic_percent": {"H": 12.0, "Si": 88.0}, "how_its_cells_were_made": "Learned potentials (NEPs) cooled 6 melts of about 109 atoms (starting temperature 2000 to 2400 K) at 4.6 to 21 K/ps, at the stated density. Of several coolings of each, the amorphous one of lowest energy was annealed by the learned potential PET-MAD. The amorphous ones were 6 from NEP89. VASP, in r²SCAN+rVV10 without spin, then relaxed each glass's atoms at 0 K. Springs hindered gas molecules from forming while it was hot. The density is an input. So fast a quench leaves far more dangling bonds than a real film has, and the composition may really crystallise or unmix.", "cell": "Number 5 of 6. One cell's values scatter about the glass's.", "atoms_in_the_cell": {"H": 14, "Si": 98}, "structure": {"method": "A learned potential's quench, last relaxed in r²SCAN+rVV10 by our DFT code.", "cubic_cell_side_angstrom": 12.671, "positions_angstrom": {"H": [[7.67, 5.22, 1.21], [8.28, 3.6, 4.94], [3.49, 0.48, 4.8], [5.94, 6.33, 3.77], [4.75, 5.88, 6.06], [5.97, 1.14, 5.86], [4.24, 5.5, 2.09], [7.9, 4.4, 11.93], [6.58, 3.81, 2.32], [5.9, 2.41, 11.84], [1.97, 10.86, 1.16], [7.66, 5.94, 5.42], [4.02, 1.87, 6.22], [7.09, 3.96, 7.38]], "Si": [[4.92, 4.1, 9.64], [0.2, 7.83, 8.63], [5.87, 0.31, 9.01], [0.4, 7.44, 6.32], [2.35, 10.97, 9.49], [1.15, 0.95, 7.15], [11.87, 10.98, 6.43], [6.06, 2.41, 2.4], [7.98, 0.54, 10.13], [10.25, 3.01, 0.82], [2.35, 8.11, 11.77], [6.1, 12.57, 6.68], [6.42, 7.74, 3.63], [2.55, 5.86, 11.76], [4.88, 11.02, 9.74], [2.46, 8.1, 5.56], [7.82, 1.09, 3.22], [6.63, 9.49, 9.24], [9.51, 6.45, 8.06], [10.03, 12.22, 7.1], [12.56, 1.55, 5.31], [4.41, 7.28, 6.49], [7.75, 6.15, 9.47], [10.2, 9.9, 10.22], [12.54, 1.73, 8.93], [5.83, 7.4, 9.85], [9.88, 12.06, 9.46], [12.04, 6.23, 0.79], [4.21, 1.95, 9.31], [3.03, 2.19, 7.28], [12.26, 12.14, 4.4], [9.16, 2.48, 4.49], [0.4, 1.09, 1.56], [12.34, 5.86, 9.72], [3.83, 7.31, 8.71], [11.21, 12.53, 2.3], [10.43, 1.7, 6.25], [9.09, 6.2, 5.76], [0.42, 2.72, 3.36], [5.2, 11.15, 3.38], [10.57, 2.79, 8.27], [1.6, 4.73, 10.05], [11.79, 9.95, 11.99], [2.76, 7.89, 3.3], [9.3, 1.0, 1.43], [8.48, 10.11, 1.99], [2.16, 8.7, 9.55], [10.8, 5.89, 11.48], [7.64, 9.43, 7.08], [10.73, 6.93, 2.67], [10.75, 10.45, 1.45], [2.83, 5.69, 2.6], [0.75, 11.56, 11.26], [9.56, 8.4, 6.32], [3.16, 5.14, 8.38], [1.31, 11.36, 7.42], [2.18, 4.22, 6.39], [10.89, 5.4, 4.42], [4.82, 10.83, 5.66], [5.98, 1.42, 0.29], [1.63, 11.23, 3.68], [4.29, 8.71, 0.23], [10.66, 8.52, 8.43], [11.23, 4.93, 8.0], [0.43, 8.31, 0.31], [3.46, 0.1, 3.34], [3.72, 2.36, 2.65], [12.6, 5.17, 6.11], [12.05, 2.02, 12.35], [9.31, 4.01, 11.65], [2.54, 10.43, 5.71], [10.82, 3.47, 3.1], [8.8, 2.68, 9.77], [8.44, 7.81, 2.44], [7.3, 10.64, 0.05], [5.05, 10.71, 12.05], [4.61, 4.8, 11.91], [3.19, 3.25, 0.44], [11.71, 0.37, 10.61], [5.63, 6.93, 12.19], [1.45, 4.95, 0.88], [7.63, 6.61, 0.65], [7.11, 4.04, 8.88], [4.05, 0.07, 12.64], [8.06, 11.47, 6.08], [11.53, 9.0, 5.37], [3.02, 1.67, 11.28], [5.96, 8.76, 5.7], [7.56, 11.48, 3.71], [1.13, 9.24, 2.42], [8.78, 7.05, 11.39], [11.64, 8.99, 3.08], [0.96, 2.63, 10.73], [2.45, 3.88, 4.01], [8.17, 9.32, 11.03], [4.71, 8.96, 2.54], [7.89, 0.18, 12.42], [1.87, 12.22, 0.56]]}}, "density": {"method": "It's an input.", "g_per_cm3": 2.26}, "pressure": {"method": "The static pressure at that density, in r²SCAN+rVV10 by our DFT code.", "known_error": "It was within 1.5 GPa of VASP's in 19 films. It depends on the quench, and isn't a prediction of a deposited film's stress.", "gpa": 2.7}, "thermal_conductivity": {"method": "Calculated by the harmonic theory of Allen and Feldman, in r²SCAN+rVV10 without spin, by our plane-wave PAW DFT code. That relaxed the cell's atoms again at its volume, to 0.003 eV/Å, and found its force constants by perturbation theory, at 500 eV and the k-point (¼, ¼, ¼). They were interpolated to 4×4×4 wavevectors, with the long-ranged forces of the Born charges. A mode's diffusivity sums its couplings to the others by the heat flux, and we gave that sum's delta function a Gaussian's standard deviation of 1.1 meV, which is four spacings of the lower half of the modes. The modes have Bose–Einstein statistics, and the structure is frozen at every temperature. Anharmonicity, the long free paths of sound waves, any electrons' heat and a film's interfaces are left out.", "known_error": "It failed its check, and can read far too low. For 17 films of silicon nitride, silicon and carbon at room temperature, it gave a median 0.7 of the measured value, and 0.4 to 1.0 for eight in ten. It told them apart no better than one constant does. Hydrogenated silicon came out at a third of the measured value, and a bulk diamond-like carbon at under a tenth. Three carbon films read 0.8 to 1.5 at room temperature, and 0.4 to 0.9 at 100 K.", "cautions": ["Some of these results are doubtful; see the notes after them."], "at_300_k_w_per_m_k": 0.698, "along_x_y_and_z_at_300_k_w_per_m_k": [0.762, 0.588, 0.745], "by_temperature_w_per_m_k": {"100 K": 0.424, "150 K": 0.552, "200 K": 0.626, "250 K": 0.67, "300 K": 0.698, "400 K": 0.73, "500 K": 0.745, "600 K": 0.755}, "notes_on_the_results": {"cautions": ["In this cell, halving or doubling the Gaussian changes the value at 300 K by 10%.", "In this cell, halving or doubling the Gaussian changes the value at 100 K by 16%."]}}, "dielectric_response": {"method": "Perturbation theory in r²SCAN+rVV10 by our DFT code, on a shifted 2×2×2 mesh, with the ions' part from the harmonic modes at Γ. One soft mode can dominate that part in a cell.", "known_error": "These weren't checked against measurements, and defect levels in a quenched cell's gap can inflate them. In 16 cells the electronic constant was a median 7% above that of a method in VASP, and the static one 11%.", "electronic_dielectric_constant": 15.1, "static_dielectric_constant": 15.9, "mean_born_charges_e": {"H": -0.64, "Si": 0.09}}, "run_times": ["r²SCAN+rVV10 relaxation, perturbation theory with a field and Allen–Feldman sums in our DFT code (112 atoms): 1,980 s on 16 vCPUs (AMD EPYC)."]}